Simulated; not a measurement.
{"formula": "CsK3ZnSb2", "space_group": "P6_3/mmc", "property": "electric field gradients and quadrupole couplings", "method": {"name": "r²SCAN+rVV10", "program": "dft", "known_error": "In our tests on 74 crystals, 83 quadrupole couplings of various elements lay typically 10% from the measured ones, and within 25% four times in five, though small ones can be far off."}, "notes": ["The gradients are for atoms at rest. Vzz is the tensor's principal value of largest size. A coupling is the size of eQVzz/h, for the isotope's tabulated quadrupole moment Q (Stone, IAEA, INDC(NDS)-0833, 2021). A site's number counts its element's sites in the structure's order.", "Spin–orbit coupling is left out, which can move the gradients at and beside Sb. In our tests it moved some heavy elements' by next to nothing, and Bi's in Bi₂Se₃ by over half.", "The remaining notes are on the crystal's structure and ground state.", "The gap in r²SCAN+rVV10 is typically 20 to 30% too narrow, by our tests."], "structure": {"cell": {"a": 6.124, "c": 17.377}, "sites": [["Cs", "2b", 0, 0, 0.25], ["K", "2a", 0, 0, 0], ["K", "4f", "1/3", "2/3", 0.5953], ["Zn", "2c", "1/3", "2/3", 0.25], ["Sb", "4f", "1/3", "2/3", 0.1076]], "relaxed_in": "r²SCAN+rVV10", "starting_structure": "a calculated one, made by putting other elements into a structure from the Materials Project or the Crystallography Open Database and relaxing it with the learned potential PET-OMat"}, "values": {"sites": {"Cs": {"Vzz_1e21_V_per_m2": 0.62, "asymmetry": 0.0, "isotope": "133Cs", "quadrupole_coupling_size_MHz": 0.051, "highest_NQR_line_MHz": 0.011}, "K1": {"Vzz_1e21_V_per_m2": 0.74, "asymmetry": 0.0, "isotope": "39K", "quadrupole_coupling_size_MHz": 1.08, "highest_NQR_line_MHz": 0.541}, "K2": {"Vzz_1e21_V_per_m2": 1.8, "asymmetry": 0.0, "isotope": "39K", "quadrupole_coupling_size_MHz": 2.62, "highest_NQR_line_MHz": 1.31}, "Zn": {"Vzz_1e21_V_per_m2": -15.1, "asymmetry": 0.0, "isotope": "67Zn", "quadrupole_coupling_size_MHz": 44.7, "highest_NQR_line_MHz": 13.4}, "Sb": {"Vzz_1e21_V_per_m2": 10.7, "asymmetry": 0.0, "Vzz_axis": "along c (towards a neighbouring Zn)", "isotope": "121Sb", "quadrupole_coupling_size_MHz": 140, "highest_NQR_line_MHz": 42.1}}}, "ground_state": {"method": "r²SCAN+rVV10", "program": "dft", "energy_above_hull_meV_per_atom": 3, "magnetic_order": "none"}, "notes_on_the_results": {"notes": ["By Löwdin's projections, Sb's p orbital along the axis of Vzz holds 1.39 electrons, and the two across it 1.58 each on average. These counts move charge from anions to cations, so they compare only between sites with like neighbours, and to about 0.03 electron. In our tests an imbalance of under 0.2 electron followed the gradient poorly."]}, "run_times": {"this_property": ["r²SCAN+rVV10 single point with electric field gradients (14 atoms, 108 k-points): 20 s on 4 vCPUs (AMD EPYC).", "r²SCAN+rVV10 single point (14 atoms, 108 k-points): 29 s on 4 vCPUs (AMD EPYC).", "Together these used 3.3 vCPU-minutes."]}}